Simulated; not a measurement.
{"formula": "MgPd4", "space_group": "I4/m", "property": "Bader charges", "method": {"name": "r²SCAN, with Bader's analysis of the density", "program": "our DFT code", "known_error": "In our tests on over 100 crystals, our DFT code's and VASP's mean charges of an element differed by 0.01 e in the median, and by about 0.3 e at most, in perchlorates, where our DFT code's match a calculation with all the electrons."}, "notes": ["A Bader charge is not an oxidation state: in a salt it's usually smaller, and in an alloy it also counts how the atoms share the space.", "Our own script averages the atoms' charges, and gives any maximum of the density on a bond between two like atoms of a non-metal or metalloid to those atoms.", "Electrons between the atoms, as in an electride, count as an atom's unless the density has a maximum there."], "structure": {"cell": {"a": 6.177, "c": 3.967}, "sites": [["Mg", "2a", 0, 0, 0], ["Pd", "8h", 0.1991, 0.3992, 0]], "relaxed_in": "r²SCAN", "starting_structure": "a calculated one, made by putting other elements into a structure from the Materials Project or the Crystallography Open Database and relaxing it with the learned potential PET-OMat"}, "values": {"mean_charges_e": {"Mg": 1.61, "Pd": -0.4}, "mean_basin_volumes_Å3": {"Mg": 5.4, "Pd": 17.6}}, "ground_state": {"method": "r²SCAN", "program": "our DFT code", "energy_above_hull_meV_per_atom": 1, "magnetic_order": "none"}, "run_times": {"this_property": ["Our DFT code, r²SCAN single point with Bader charges (5 atoms, 1,215 k-points): 12 s on 4 vCPUs (AMD EPYC)."]}}